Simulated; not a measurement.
{"formula": "AlSiO3", "space_group": "P-31m", "property": "Seebeck coefficient against doping and temperature", "of": {"carriers": "holes"}, "method": {"name": "Boltzmann equation at a constant relaxation time, on r²SCAN's bands with spin–orbit coupling", "program": "The DFT code and BoltzTraP2 26.3.1", "known_error": "In our only tests with gaps over 1 eV in r²SCAN, on three oxides and TiCoSb, whose gaps reach 2.2 eV, it fell short of all 14 measured coefficients, typically by a third."}, "notes": ["BoltzTraP2 interpolated the bands from 189 k-points that symmetry leaves distinct, and misses further points near the edges by about 1 meV.", "Each mass is that of one parabolic band with as many holes and the same conductivity or Seebeck coefficient.", "The values without an axis are for grains of all orientations side by side.", "While one sign of carrier conducts, the coefficient depends on how the relaxation time changes with energy, and not on its length. The second set of values has scattering in proportion to the density of states, which in doped crystals missed measurements by more, nearly always falling short, and sometimes had the wrong sign.", "Doping only moves the Fermi level in the static crystal's bands, which is crude at 10²¹ per cm³. Phonon drag and polarons are left out, and whether the crystal can be so doped or so heated isn't calculated.", "The remaining notes are on the crystal's structure and ground state.", "The gap in r²SCAN is typically 20 to 30% too narrow, by our tests."], "structure": {"cell": {"a": 4.712, "c": 5.587}, "sites": [["Al", "2c", "1/3", "2/3", 0], ["Si", "2e", 0, 0, 0.292], ["O", "6k", 0.33, 0, 0.1871]], "relaxed_in": "r²SCAN", "starting_structure": "a calculated one from the Alexandria database"}, "values": {"net_doping_per_cm3": [1e+18, 1e+19, 1e+20, 1e+21], "seebeck_coefficient_microvolt_per_K": {"300 K": [524, 328, 150, 56], "600 K": [632, 435, 246, 115], "900 K": [709, 511, 318, 159]}, "seebeck_coefficient_with_scattering_by_density_of_states_microvolt_per_K": {"300 K": [465, 270, 100, -2], "600 K": [557, 359, 170, 28], "900 K": [620, 422, 228, 75]}, "seebeck_coefficient_by_axis_microvolt_per_K": {"a": {"300 K": [519, 323, 144, 43], "600 K": [617, 420, 230, 89], "900 K": [682, 484, 291, 126]}, "c": {"300 K": [526, 330, 152, 60], "600 K": [637, 440, 251, 122], "900 K": [717, 519, 326, 167]}}, "conductivity_over_relaxation_time_1e18_per_ohm_m_s": {"300 K": [0.03, 0.3, 2.8, 21], "600 K": [0.026, 0.26, 2.5, 20], "900 K": [0.022, 0.22, 2.1, 18]}, "conductivity_over_relaxation_time_by_axis_1e18_per_ohm_m_s": {"a": {"300 K": [0.012, 0.12, 1.1, 6.9], "600 K": [0.0095, 0.095, 0.9, 6.1], "900 K": [0.0073, 0.073, 0.7, 5.2]}, "c": {"300 K": [0.066, 0.66, 6.4, 50], "600 K": [0.059, 0.59, 5.7, 47], "900 K": [0.052, 0.51, 5.0, 44]}}, "fermi_level_below_the_valence_band_top_eV": {"300 K": [-0.09, -0.03, 0.05, 0.22], "600 K": [-0.25, -0.13, 0.0, 0.19], "900 K": [-0.43, -0.25, -0.07, 0.16]}, "conductivity_mass_in_electron_masses": {"300 K": [0.94, 0.95, 0.99, 1.3], "600 K": [1.1, 1.1, 1.1, 1.4], "900 K": [1.3, 1.3, 1.3, 1.6]}, "seebeck_mass_in_electron_masses": {"300 K": [1.3, 1.3, 1.3, 1.9], "600 K": [1.5, 1.5, 1.5, 2.1], "900 K": [1.8, 1.8, 1.8, 2.2]}, "highest_power_factor_over_relaxation_time_1e10_W_per_m_K2_s": {"300 K": 6.7, "600 K": 26, "900 K": 46}, "doping_at_that_power_factor_per_cm3": {"300 K": 1e+21, "600 K": 1e+21, "900 K": 1e+21}, "seebeck_coefficient_at_that_power_factor_microvolt_per_K": {"300 K": 56, "600 K": 115, "900 K": 159}, "with_a_coefficient_of_at_least_100_microvolt_per_K": {"highest_power_factor_over_relaxation_time_1e10_W_per_m_K2_s": {"300 K": 6.5}, "doping_at_that_power_factor_per_cm3": {"300 K": 1e+20}, "seebeck_coefficient_at_that_power_factor_microvolt_per_K": {"300 K": 128}}, "gap_of_these_bands_eV": 5.89}, "ground_state": {"method": "r²SCAN", "program": "dft", "energy_above_hull_meV_per_atom": 82, "magnetic_order": "none"}, "notes_on_the_results": {"notes": ["The bands have a gap of 5.89 eV, against a gap of 5.89 eV without spin–orbit coupling.", "Within 0.3 eV of their top, the valence bands have maxima at A (one valley). Valleys with a barrier of under 15 meV between them count as one.", "The highest power factor is sought among the dopings of 10¹⁷ to 10²¹ per cm³ that give the coefficient the carriers' own sign, and leave the Fermi level within 0.5 eV of the gap. At 300, 600 and 900 K it is still rising at one of those limits. At 300 K its coefficient is under 100 μV/K in size, so the carriers' own conduction of heat would leave a poor thermoelectric."]}, "run_times": {"this_property": ["r²SCAN+SOC single point with band energies, 2 runs (10 atoms, 100 k-points): 8 s (bands at 55 k-points) and 13 s (bands at 162 k-points) on 16 vCPUs (AMD EPYC).", "r²SCAN+SOC single point with band energies (10 atoms, 100 k-points, bands at 12 k-points): 10 s on 4 vCPUs (AMD EPYC).", "BoltzTraP2, band interpolation and Boltzmann transport (10 atoms, 4 bands, 189 irreducible k-points): 7 s on 4 vCPUs (AMD EPYC).", "BoltzTraP2, band interpolation and search for valleys (10 atoms, 4 bands, 189 irreducible k-points): 4 s on 4 vCPUs (AMD EPYC).", "Together these used 7.0 vCPU-minutes."]}}